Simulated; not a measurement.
{"formula": "Zr2NbC3", "space_group": "Pnma", "property": "relaxed structure and formation energy", "method": {"name": "r²SCAN", "program": "dft", "known_error": "On alloys and other crystals with few anions or none in our tests, it missed measured formation enthalpies by 0.05 eV per atom and volumes by 1.5% on average. Its competing phases and elements may have used any of our builds. Put on one zero, their energies agreed within 0.13 meV per atom in nine of ten, but about one magnetic run in fifty ended in another state."}, "notes": ["A learned potential took the relaxation's first steps, and DFT finished it. No distortion of lower symmetry was looked for, except any that an order of spins or orbitals brings, so the crystal may be unstable against one.", "The hull is built from a list of measured and predicted phases of these elements, in the same method. Most of those were relaxed by a learned potential and then loosely by DFT, which in a few left the potential's cell as it was.", "In our tests the cohesive energies of 22 transition metals missed by 0.4 eV per atom on average, and a compound carries its elements' errors in proportion.", "The states at the Fermi level are averaged over about 0.1 eV.", "A label such as Zr1 counts that element's sites, in the structure's order.", "The formation energy is relative to ω-Zr (lower in r²SCAN than its usual form), bcc Nb and graphite.", "Our list of phases has no other structure of this formula, so none was compared."], "structure": {"cell": {"a": 6.544, "b": 4.632, "c": 9.813}, "sites": [["Zr", "4c", 0.1239, 0.25, 0.2492], ["Zr", "4c", 0.1269, 0.25, 0.9167], ["Nb", "4c", 0.1245, 0.25, 0.5836], ["C", "4c", 0.3688, 0.25, 0.4196], ["C", "4c", 0.3754, 0.25, 0.7502], ["C", "4c", 0.3801, 0.25, 0.0805]], "relaxed_in": "r²SCAN", "before_relaxation": {"source": "a calculated one from the Alexandria database", "space_group": "Pnma", "cell": {"a": 6.572, "b": 4.649, "c": 9.847}, "sites": [["Zr", "4c", 0.1244, 0.25, 0.2488], ["Zr", "4c", 0.1272, 0.25, 0.9167], ["Nb", "4c", 0.1227, 0.25, 0.584], ["C", "4c", 0.3695, 0.25, 0.419], ["C", "4c", 0.3761, 0.25, 0.751], ["C", "4c", 0.3799, 0.25, 0.0806]]}}, "values": {"formation_energy_eV_per_atom": -0.887, "energy_above_hull_meV_per_atom": 14, "cohesive_energy_eV_per_atom": 7.66, "band_gap_eV": 0.0, "states_at_fermi_level_per_eV_per_atom": 0.25, "unenhanced_sommerfeld_coefficient_mJ_per_K2_per_mol_of_atoms": 0.59, "density_g_per_cm3": 6.95, "volume_Å3_per_atom": 12.39, "magnetic_order": "none", "dimensions_of_bonding": 3, "is_polar": false, "nearest_neighbours_Å": {"Nb–C": 2.27, "Zr–C": 2.31}, "neighbours": {"Zr1": "6 C at 2.31 to 2.36 Å, 7 Zr (1 at 3.26 and 6 at 3.27 Å) and 5 Nb (4 at 3.27 and 1 at 3.28 Å) [ZrC₆ octahedron]", "Zr2": "6 C (2 at 2.31, 3 at 2.32 and 1 at 2.33 Å), 5 Nb (1 at 3.26, 3 at 3.27 and 1 at 3.29 Å) and 7 Zr (1 at 3.26, 4 at 3.27 and 2 at 3.29 Å) [ZrC₆ octahedron]", "Nb": "6 C (2 at 2.27, 1 at 2.31 and 3 at 2.32 Å), 10 Zr at 3.26 to 3.29 Å and 2 Nb at 3.27 Å [NbC₆ octahedron]", "C1": "1 Nb at 2.27 Å and 5 Zr (3 at 2.32, 1 at 2.33 and 1 at 2.35 Å)", "C2": "4 Zr (1 at 2.31 and 3 at 2.32 Å) and 2 Nb at 2.31 and 2.32 Å", "C3": "3 Nb (1 at 2.27 and 2 at 2.32 Å) and 3 Zr (2 at 2.31 and 1 at 2.36 Å)"}, "lowest_mixture_of_other_formulas": [{"formula": "Zr5NbC6", "space_group": "C2/m", "share_of_atoms": 0.5, "formation_energy_eV_per_atom": -0.957, "structure_is_from": "Alexandria"}, {"formula": "ZrNbC2", "space_group": "R-3m", "share_of_atoms": 0.5, "formation_energy_eV_per_atom": -0.845, "structure_is_from": "the Materials Project"}], "energy_above_that_mixture_meV_per_atom": 14}, "notes_on_the_results": {"notes": ["Through its 6 C, Zr1 shares edges with 7 Zr and 5 Nb, and corners with 4 Zr (Zr–C–Zr 177 to 179°) and 2 Nb. Through its 6 C, Zr2 shares edges with 7 Zr and 5 Nb, and corners with 6 Zr (Zr–C–Zr 177 to 180°). Through its 6 C, Nb shares edges with 10 Zr and 2 Nb, and corners with 2 Zr and 4 Nb (Nb–C–Nb 178 to 180°).", "No lower state came from starting with parallel spins."]}, "run_times": {"relaxation_and_ground_state": ["The learned potential PET-MAD, first guess at the structure, which DFT may not use (24 atoms): 13 s on 4 vCPUs (Intel Xeon).", "r²SCAN single point, 5 runs (24 atoms): from 10 s (36 k-points, spin-polarised) to 34 s (288 k-points) on 4 vCPUs, summing to 1.9 min.", "r²SCAN relaxation (24 atoms, 120 k-points, 5 steps): 4 s on one H100 GPU.", "r²SCAN relaxation (24 atoms, 288 k-points, 4 steps): 57 s on 4 vCPUs (AMD EPYC 9R45).", "r²SCAN single point with band energies (24 atoms, 144 k-points, bands at 162 k-points): 16 s on 16 vCPUs (AMD EPYC).", "Together these used 17 vCPU-minutes and 4 s of an H100."]}}